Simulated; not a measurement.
{"formula": "Cs5RbH6", "space_group": "C2/m", "property": "effective masses", "method": {"name": "r²SCAN+rVV10 without spin–orbit coupling or phonons, as the bare bands' conductivity masses, averaged over each edge's carriers at 300 K", "program": "The DFT code and BoltzTraP2 26.3.1", "known_error": "In our tests against HSE06 with spin–orbit coupling, r²SCAN's mean masses were 8% off for the electrons of 12 semiconductors and 13% off for the holes of nine, which were mostly too light."}, "notes": ["A carrier's mass is the harmonic mean over directions.", "The distance to the next band is the least at one k-point, among the states within 0.1 eV of the edge.", "Coordinates of k are in the reciprocal axes of the conventional cell.", "The remaining notes are on the crystal's structure and ground state.", "The gap in r²SCAN+rVV10 is typically 20 to 30% too narrow, by our tests."], "structure": {"cell": {"a": 7.638, "b": 13.224, "c": 7.632, "beta": 109.51}, "sites": [["Cs", "2a", 0, 0, 0], ["Cs", "4g", 0, 0.3316, 0], ["Cs", "4h", 0, 0.1666, 0.5], ["Rb", "2d", 0, 0.5, 0.5], ["H", "4i", 0.2601, 0, 0.745], ["H", "8j", 0.2421, 0.3392, 0.7439]], "relaxed_in": "r²SCAN+rVV10", "starting_structure": "a calculated one from the Alexandria database"}, "values": {"electron_mass_mₑ": 0.49, "electron_masses_by_direction_mₑ": {"at 12° from the normal to the ab plane": 0.47, "at 12° from a": 0.49, "along b": 0.5}, "electron_density_of_states_mass_mₑ": 0.93, "effective_density_of_conduction_states_at_300_K_per_cm3": 2.2e+19, "conduction_bottom_at": "Γ", "distance_to_the_next_conduction_band_eV": 0.73, "hole_mass_mₑ": 0.82, "hole_masses_by_direction_mₑ": {"at 3° from a": 0.81, "across that direction": 0.83}, "hole_density_of_states_mass_mₑ": 1.9, "effective_density_of_valence_states_at_300_K_per_cm3": 6.6e+19, "valence_top_at": "zone-boundary point k = (0, 1, 0)", "distance_to_the_next_valence_band_eV": 0.25}, "ground_state": {"method": "r²SCAN+rVV10", "program": "dft", "energy_above_hull_meV_per_atom": 8, "magnetic_order": "none"}, "notes_on_the_results": {"notes": ["The valence band comes within 0.02 eV of its top at Γ too."]}, "run_times": {"this_property": ["r²SCAN+rVV10 single point with band energies, 5 runs (12 atoms, 3×3×3 k-mesh): from 9 s (bands at 52 k-points) to 25 s (bands at 320 k-points) on 16 vCPUs (Intel Xeon), summing to 66 s.", "r²SCAN+rVV10 single point with band energies (12 atoms, 3×3×3 k-mesh, bands at 7 k-points): 9 s on 4 vCPUs (Intel Xeon).", "BoltzTraP2, band interpolation and Boltzmann transport (12 atoms, 5 bands, 568 irreducible k-points): 23 s on 4 vCPUs (AMD EPYC).", "Together these used 20 vCPU-minutes."]}}